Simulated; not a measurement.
{"material": "amorphous In₃₆Sn₃₅Si₂₉ oxide", "family": "amorphous oxide semiconductors", "design": {"base": "In", "second": "Sn", "second_percent": 35, "third": "Si", "third_percent": 29, "fourth": null, "fourth_percent": 0}, "nominal_atomic_percent": {"In": 12.77, "O": 64.54, "Si": 10.28, "Sn": 12.41}, "method": "One cell of this glass, which learned potentials quenched from the melt and DFT then relaxed. One cell's values scatter about the glass's. Springs kept the hot anions from pairing. So fast a quench leaves more disorder than a real glass has, and the composition may really crystallise or unmix. VASP then calculated the cells in r²SCAN+rVV10 at one k-point, without spin. A cell counts as relaxed if no force is over 0.15 eV/Å. A learned potential proposes how the ions follow a strain or a field, and directions in which it slides are pinned. That can leave one cell's modulus a fifth too high. The moduli are Voigt's averages, an upper bound. Neighbours are counted within 1.32 times the cation's usual distance to its three nearest anions, and their means are over the cations. The mean bond length averages each kind of bond's median. The formation energy is from the elements' crystals and molecules, whose runs had their own cutoff and k-meshes, with no correction. The electrons' responses are plain r²SCAN's. The spectrum is of independent electrons on a finer mesh, with the empty bands raised by HSE06's shift. Tauc's line is fitted where α is 30,000 to 200,000 per cm, and no gap is given where it ends well below the cells' lowest transitions. The index is at 633 nm, from ε∞ in a finite field, with that spectrum's dispersion.", "check_against_measurements": {"summary": "Against measurements on dense films and bulk glasses of oxides and oxynitrides, this method's mean error, and its root-mean-square error in a change, were: density 1% low and 5% (45 cases); Young's modulus 18% low and 21% (29 cases); index 1% high and 3% (34 cases); dielectric constant κ 3% low and 37% (76 cases); Tauc gap 13% low and 23% (31 cases, and 1 with no value). Over amorphous materials of all sorts, they were 1% high and 2% for 50 bond lengths, and 1% high and 13% for 53 coordination numbers. No formation energy or thermal conductivity was compared.", "properties": {"density": {"bar": "met", "least_change_taken_as_resolved": "12%"}, "Young's modulus": {"bar": "missed, with an error in a change of 21% (23% among films), against a bar of 11% and 64% for predicting no change", "least_change_taken_as_resolved": "26%"}, "refractive index": {"bar": "missed, with an error in a change of 4.1% among films, against a bar of 3.5% and 19% for predicting no change", "least_change_taken_as_resolved": "7%"}, "dielectric constant κ": {"bar": "missed, with an error in a change of 37% (45% among films), against a bar of 15% and 90% for predicting no change", "least_change_taken_as_resolved": "57%"}, "mean bond length": {"bar": "missed, with an error in a change of 2.7% among films, against a bar of 2% and 22% for predicting no change", "least_change_taken_as_resolved": "4%"}, "mean coordination number": {"bar": "missed, with an error in a change of 13% (15% among films), against a bar of 10% and 69% for predicting no change", "least_change_taken_as_resolved": "17%"}}}, "atoms_in_the_cell": {"In": 12, "O": 62, "Si": 10, "Sn": 12}, "density_g_per_cm3": 5.605, "youngs_modulus_gpa": 99.296, "mean_coordination": 5.412, "mean_bond_length_angstrom": 2.02, "formation_energy_ev_per_atom": -2.131, "bulk_modulus_gpa": 91.687, "shear_modulus_gpa": 37.626, "failures": [], "structure_from_the_learned_potential": {"cubic_cell_side_angstrom": 10.698, "positions_angstrom": {"In": [[8.32, 7.795, 8.023], [7.587, 1.701, 8.108], [7.657, 1.123, 4.0], [8.443, 9.002, 0.248], [5.908, 3.872, 3.472], [0.422, 9.171, 7.033], [5.086, 4.528, 0.477], [2.661, 1.118, 7.438], [8.082, 5.867, 1.023], [3.887, 5.76, 5.074], [2.045, 3.475, 9.492], [0.588, 5.023, 7.049]], "O": [[7.989, 7.694, 4.264], [9.265, 5.754, 5.509], [10.003, 9.016, 9.098], [9.571, 0.932, 7.997], [4.99, 7.476, 4.223], [8.783, 6.946, 10.048], [0.074, 2.732, 4.519], [1.427, 10.457, 8.447], [6.037, 2.989, 1.509], [9.574, 3.781, 6.986], [5.693, 8.472, 7.228], [7.988, 3.704, 4.031], [4.117, 9.979, 3.719], [7.418, 5.989, 7.571], [3.127, 3.99, 0.516], [6.751, 5.079, 10.086], [1.037, 4.052, 2.613], [3.746, 7.407, 9.365], [7.059, 8.96, 9.269], [7.498, 7.836, 1.628], [4.621, 10.168, 9.217], [8.993, 8.89, 6.385], [6.133, 1.517, 9.92], [3.958, 6.496, 1.145], [0.723, 0.323, 5.852], [3.582, 10.265, 6.301], [6.207, 5.586, 2.104], [8.409, 2.805, 9.857], [6.398, 0.225, 7.472], [5.896, 4.85, 5.297], [2.337, 5.276, 8.402], [2.912, 1.934, 5.529], [1.979, 4.804, 5.438], [1.341, 6.059, 0.277], [10.54, 7.56, 4.143], [4.934, 8.709, 0.903], [2.661, 1.448, 3.084], [4.88, 5.247, 8.451], [0.795, 0.063, 0.677], [0.294, 2.446, 10.218], [3.622, 1.96, 9.09], [8.82, 1.97, 2.298], [8.216, 1.941, 5.93], [6.626, 0.317, 2.031], [3.672, 4.426, 3.322], [0.218, 7.056, 7.766], [9.454, 4.25, 0.917], [10.429, 4.809, 9.27], [1.363, 9.312, 2.832], [3.984, 0.839, 0.731], [2.329, 8.634, 0.463], [5.627, 1.867, 4.024], [8.743, 0.29, 10.639], [6.788, 3.613, 7.694], [6.744, 9.829, 4.917], [3.596, 6.911, 6.737], [1.227, 2.751, 7.574], [2.269, 6.816, 3.328], [1.819, 8.742, 5.228], [9.07, 10.276, 4.104], [9.235, 5.719, 2.861], [10.485, 8.3, 0.91]], "Si": [[8.255, 9.183, 4.925], [1.052, 9.297, 1.215], [9.228, 6.648, 4.185], [9.81, 3.592, 10.15], [1.336, 8.017, 3.863], [5.915, 9.665, 8.326], [6.488, 5.018, 8.473], [4.597, 0.938, 9.959], [3.712, 7.886, 0.207], [3.618, 6.265, 8.199]], "Sn": [[4.702, 0.861, 2.548], [2.106, 3.186, 4.192], [7.851, 4.304, 5.989], [5.674, 7.548, 2.353], [10.587, 0.378, 9.646], [9.735, 3.648, 2.933], [2.406, 0.079, 4.634], [0.081, 6.986, 9.834], [2.319, 5.393, 1.841], [7.495, 1.686, 0.77], [4.974, 9.12, 5.48], [10.277, 1.964, 6.383]]}}, "structure_relaxed_by_dft": {"cubic_cell_side_angstrom": 10.648, "positions_angstrom": {"In": [[8.231, 7.79, 7.997], [7.548, 1.676, 8.04], [7.62, 1.064, 3.969], [8.402, 8.997, 0.302], [5.883, 3.846, 3.462], [0.448, 9.129, 6.996], [5.062, 4.518, 0.479], [2.689, 1.128, 7.39], [8.052, 5.86, 1.027], [3.85, 5.722, 5.046], [2.038, 3.474, 9.424], [0.545, 5.002, 6.999]], "O": [[7.934, 7.587, 4.297], [9.307, 5.696, 5.501], [9.996, 8.987, 9.069], [9.527, 0.896, 7.952], [4.947, 7.417, 4.219], [8.733, 6.951, 10.007], [0.078, 2.715, 4.498], [1.451, 10.434, 8.405], [6.017, 2.973, 1.493], [9.49, 3.722, 6.98], [5.724, 8.401, 7.234], [7.957, 3.712, 4.025], [4.12, 9.905, 3.701], [7.403, 5.946, 7.528], [3.109, 3.976, 0.499], [6.728, 5.062, 10.042], [1.029, 4.018, 2.586], [3.725, 7.407, 9.309], [7.026, 8.982, 9.273], [7.466, 7.82, 1.668], [4.555, 10.12, 9.175], [8.957, 8.847, 6.365], [6.111, 1.484, 9.869], [3.931, 6.482, 1.128], [0.713, 0.292, 5.783], [3.566, 10.19, 6.289], [6.174, 5.57, 2.105], [8.355, 2.791, 9.773], [6.304, 0.238, 7.415], [5.858, 4.83, 5.289], [2.314, 5.273, 8.348], [2.941, 1.911, 5.483], [1.967, 4.764, 5.413], [1.262, 6.014, 0.3], [10.484, 7.566, 4.12], [4.897, 8.708, 0.923], [2.632, 1.419, 3.049], [4.849, 5.24, 8.419], [0.805, 0.106, 0.698], [0.292, 2.463, 10.145], [3.625, 1.992, 9.038], [8.775, 1.953, 2.299], [8.182, 1.862, 5.875], [6.605, 0.284, 1.999], [3.658, 4.388, 3.287], [0.263, 7.047, 7.71], [9.374, 4.212, 0.906], [10.341, 4.83, 9.199], [1.396, 9.289, 2.842], [3.941, 0.855, 0.73], [2.279, 8.589, 0.443], [5.6, 1.843, 4.008], [8.727, 0.313, 10.592], [6.717, 3.577, 7.643], [6.705, 9.743, 4.888], [3.598, 6.921, 6.686], [1.218, 2.734, 7.515], [2.251, 6.767, 3.304], [1.848, 8.665, 5.223], [9.035, 10.157, 4.032], [9.228, 5.689, 2.847], [10.415, 8.29, 0.957]], "Si": [[8.219, 9.101, 4.9], [1.037, 9.283, 1.233], [9.217, 6.599, 4.181], [9.744, 3.598, 10.071], [1.343, 7.977, 3.853], [5.872, 9.634, 8.309], [6.453, 4.984, 8.432], [4.564, 0.947, 9.913], [3.689, 7.879, 0.204], [3.596, 6.263, 8.148]], "Sn": [[4.682, 0.838, 2.532], [2.104, 3.15, 4.157], [7.809, 4.303, 5.975], [5.641, 7.531, 2.363], [10.562, 0.398, 9.603], [9.691, 3.624, 2.918], [2.404, 0.051, 4.598], [0.084, 7.003, 9.771], [2.3, 5.358, 1.816], [7.468, 1.686, 0.758], [4.948, 9.033, 5.494], [10.225, 1.926, 6.34]]}}, "run_times": ["melt and quench on the learned potential PET-MAD-S 1.6 (with VASP's single points, to correct its pressure), 6 runs (96 to 101 atoms): 3,322 to 7,023 s each on 16 vCPUs (AMD EPYC, Intel Xeon).", "r²SCAN+rVV10 relaxation in VASP, 6 runs (96 to 101 atoms): 634 to 3,215 s each on 16 vCPUs (AMD EPYC).", "r²SCAN response to a field in VASP, 4 runs (96 to 101 atoms): 1,376 to 3,181 s each on 16 vCPUs (AMD EPYC).", "r²SCAN+rVV10 force constants in VASP, 4 runs (96 to 101 atoms): 950 to 1,463 s each on 16 vCPUs (AMD EPYC).", "r²SCAN+rVV10 elastic constants in VASP, 6 runs (96 to 101 atoms): 1,089 to 2,423 s each on 16 vCPUs (AMD EPYC, Intel Xeon).", "HSE06 levels in VASP, 4 runs (96 to 101 atoms): 250 to 310 s each on 16 vCPUs (AMD EPYC).", "r²SCAN optical spectrum in VASP, 4 runs (96 to 101 atoms): 1,292 to 1,570 s each on 16 vCPUs (AMD EPYC, Intel Xeon)."]}